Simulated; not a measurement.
{"formula": "Sr3Mn2Cu2Sb4", "space_group": "P-3m1", "property": "orbital make-up of the electronic states", "method": {"name": "r²SCAN+rVV10, with Löwdin's projections of the states", "program": "our DFT code", "known_error": "In our tests on 61 crystals, our DFT code and VASP agreed within 0.05 eV on a centre and 1 point on a share nine times in ten, but another choice of orbitals often changes a share by 10 to 60% of itself, and typically moves a centre by 0.1 eV, or by 0.3 for an early metal's d and 0.7 for a metal's p."}, "notes": ["Our DFT code projects the states on free atoms' orbitals, made orthogonal by Löwdin's method, and our own script averages over energy, so counts and shares are approximate.", "A shell's centre is the mean energy of the middle 80% of its filled states, over all its element's atoms, and its marks are the means around their 10% and 90% points. Its count includes its share of the bonds, so a formally empty shell has one too.", "Energies are from the valence-band top, and states are counted down to −12 eV, or −17 for Sb 5s and Sb 5p. A shell may have gaps between its marks, so its centre is a mean and needn't be a level. Weight in a distant band can pull a mark far out, and the centre too.", "The shares of the highest filled and the lowest empty state are means over any states that are degenerate with them. Those within 0.3 eV can differ, since a flatter band nearby can outweigh that state.", "The rest of the states lies in shells that aren't named, such as most elements' outer s, or in no orbital, as between the atoms. Most metals' empty p shells aren't projected on, so their neighbours' counts and shares take in part of that weight.", "The empty d shell of Sr is projected on for the shares, and not for the counts.", "The d shell of Sr is wide enough to take in part of the neighbours' states, so its weight in the filled states can be too high.", "These states are calculated without spin–orbit coupling, which would split Sb 5p, and could mix or swap the make-up of the band edges.", "The remaining notes are on the crystal's structure and ground state.", "r²SCAN+rVV10 can choose the wrong magnetic order, or give one to a crystal that really has none."], "caution": "The crystal's structure or ground state is in some doubt; see the notes after the results.", "values": {"filled_shells": {"Mn 3d": {"electrons_per_atom": 5.4, "centre_eV": -3.99, "lower_mark_eV": -4.8, "upper_mark_eV": -2.1}, "Cu 3d": {"electrons_per_atom": 9.8, "centre_eV": -3.28, "lower_mark_eV": -3.9, "upper_mark_eV": -2.4}, "Sb 5s": {"electrons_per_atom": 1.7, "centre_eV": -9.93, "lower_mark_eV": -10.4, "upper_mark_eV": -7.2}, "Sb 5p": {"electrons_per_atom": 4.6, "centre_eV": -2.94, "lower_mark_eV": -4.9, "upper_mark_eV": -1.4}}, "shares_within_0.3_eV_of_the_valence_band_top_percent": {"Sb 5p": 61, "Mn 3d": 13, "Cu 3d": 12, "Sr 4d": 7, "the rest": 6}, "shares_within_0.3_eV_of_the_conduction_band_bottom_percent": {"Sr 4d": 47, "Mn 3d": 32, "Sb 5p": 4, "Cu 3d": 1, "the rest": 17}, "shares_of_the_highest_filled_state_percent": {"Sb 5p": 65, "Mn 3d": 15, "Cu 3d": 12, "Sr 4d": 1, "the rest": 6}, "shares_of_the_lowest_empty_state_percent": {"Sr 4d": 53, "Mn 3d": 26, "Sb 5p": 4, "Cu 3d": 1, "the rest": 16}}, "structure": {"cell": {"a": 4.517, "c": 16.543}, "sites": [["Sr", "1a", 0, 0, 0], ["Sr", "2c", 0, 0, 0.2651], ["Mn", "2d", "1/3", "2/3", 0.4464], ["Cu", "2d", "1/3", "2/3", 0.8662], ["Sb", "2d", "1/3", "2/3", 0.1325], ["Sb", "2d", "1/3", "2/3", 0.61]], "relaxed_in": "r²SCAN+rVV10", "starting_structure": "a calculated one from the Alexandria database"}, "ground_state": {"method": "r²SCAN+rVV10", "program": "our DFT code", "energy_above_hull_meV_per_atom": 1, "magnetic_order": "antiferromagnetic"}, "notes_on_the_results": {"notes": ["The remaining notes are on the crystal's structure and ground state.", "Calculated moments can open a gap as narrow as this crystal's in one that is really a metal, as r²SCAN's do in TaSe₂, though a real gap may also be wider."]}, "run_times": {"this_property": ["Our DFT code, r²SCAN+rVV10 single point with density of states, 2 runs (22 atoms, 243 k-points, 588-point k-mesh for the density of states, spin-polarised): 57 to 60 s each on 16 vCPUs (AMD EPYC).", "Of these, the runs added for the analysis of the shells (methods run: r²SCAN+rVV10) used 15 vCPU-minutes.", "Of these, the runs added for the analysis of the band edges (methods run: r²SCAN+rVV10) used 16 vCPU-minutes.", "A calculation may also rest on runs that weren't added for it."]}}